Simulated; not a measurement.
{"formula": "YAl3", "space_group": "P6_3/mmc", "property": "relaxed structure and ground state", "method": {"name": "r²SCAN", "program": "ABINIT 10.8.3", "in_general": "The crystal is relaxed with density functional theory in ABINIT, a plane-wave PAW code, using r²SCAN, a meta-GGA functional, with spin. DFT starts from a learned potential's guess (PET-MAD or PET-OMat) where that lies near the starting structure, and from the starting structure too where the guess goes far. A few collinear magnetic orders are tried wherever a moment survives, and the relaxation keeps the starting symmetry unless such an order lowers it. All this is at 0 K, for perfectly ordered crystals, without zero-point energy, spin–orbit coupling, a Hubbard U or long-range dispersion forces. ABINIT's PAW files are the JTH set, which was made with PBE."}, "values": {"volume_Å3_per_atom": 19.64, "density_g_per_cm3": 3.59, "formation_energy_eV_per_atom": -0.478, "band_gap_eV": 0.0, "magnetic_order": "none"}, "structure": {"cell": {"a": 6.319, "c": 4.543}, "sites": [["Y", "2c", "1/3", "2/3", 0.25], ["Al", "6h", 0.8549, 0.7098, 0.25]], "relaxed_in": "r²SCAN", "starting_structure": "a calculated one from the Materials Project", "before_relaxation": {"space_group": "P6_3/mmc", "cell": {"a": 6.266, "c": 4.595}, "sites": [["Y", "2c", "1/3", "2/3", 0.25], ["Al", "6h", 0.8548, 0.7096, 0.25]]}}, "notes_on_the_results": {"notes": ["Relaxed YAl₃: space group P6_3/mmc, 8 atoms in the primitive cell, 19.64 Å³ per atom, 3.59 g/cm³", "Neighbours: Y has 12 Al (6 at 3.07 and 6 at 3.17 Å) [distorted anticuboctahedron]. Al has 6 Al (2 at 2.75 and 4 at 2.77 Å) and 4 Y (2 at 3.07 and 2 at 3.17 Å).", "Formation energy: −0.478 eV per atom, from hcp Y (space group P6_3/mmc, ferromagnetic in r²SCAN, unlike the real metal; the moments lower it by about 40 meV per atom) and fcc Al (space group Fm-3m).", "Magnetism: no moments survive from a start with parallel spins.", "Band gap (r²SCAN): none, so it is a metal. Its electrons could fill whole bands, but these overlap the next by at least 1.37 eV. The density of states at the Fermi level, averaged over about 0.1 eV, is 0.30 per eV per atom."]}, "run_times": {"this_calculation": ["ABINIT, r²SCAN single point, 2 runs (8 atoms): 69 s (36 k-points, spin-polarised, light settings) and 87 s (441 k-points) on 16 vCPUs (Intel Xeon).", "The learned potential PET-OMat, finite-difference Hessian to precondition DFT's relaxation, 2 runs (8 atoms): 9 to 13 s each on 4 vCPUs.", "ABINIT, r²SCAN relaxation, 2 runs (8 atoms): 2.9 min (175 k-points, 3 steps) and 5.4 min (441 k-points, 5 steps) on 16 vCPUs (Intel Xeon).", "ABINIT, r²SCAN single point with band energies (8 atoms, 441 k-points, bands at 96 k-points): 2.1 min on 16 vCPUs (AMD EPYC).", "Together these used 3.5 vCPU-hours."]}}